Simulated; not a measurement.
{"formula": "TeO3", "space_group": "R-3c", "property": "point defect", "of": {"defect": "interstitial H"}, "method": {"name": "r²SCAN supercell at one k-point, searched from several starting structures in PBEsol, corrected for its size, and set against HSE06's band edges", "program": "VASP 6.6.1, with our DFT code for the band edges and the permittivity, and pydefect 0.10.1 for the correction", "known_error": "Hydrogen's levels were 0.07 eV from measured ones on average in eight semiconductors; formation energies were 0.5 eV off for Schottky and Frenkel pairs, nearly all in halides, and a like calculation of neutral oxygen vacancies was 0.8 eV off."}, "notes": ["Charges from +1 to −1 were calculated, in a supercell of 64 atoms whose images lie 9.9 Å apart. There, at one mean-value k-point, away from Γ, VASP relaxed nine defect structures with PBEsol, and then, with r²SCAN, the best at each charge that the defect held. A relaxation stops, often at its first step in the second functional, once it is predicted to gain under 4 meV more in the first or 8 meV in the second, and that gain is counted. One that runs out of steps may have up to 50 meV left. The size correction (after Kumagai and Oba) uses a static permittivity of 11.6 to 14.7 by axis.", "The remaining notes are on the crystal's structure and ground state.", "The gap in r²SCAN is typically 20 to 30% too narrow, by our tests."], "caution": "Some of these results are doubtful; see the notes after them.", "values": {"host_band_gap_eV": 2.93, "stable_charges": [1, 0], "transition_levels": [{"charges": "+1/0", "above_valence_band_eV": 2.88, "below_conduction_band_eV": 0.05, "kind": "shallow donor"}], "formation_energy_with_fermi_level_at_valence_band_top_eV": {"+1": -1.84, "0": 1.04}, "formation_energy_with_fermi_level_in_mid_gap_eV": -0.38, "growth_for_these_energies": {"chemical_potentials_from_elements_at_0_K_eV": {"H": -1.44}, "in_equilibrium_with": ["solid Te₂O₅ from the Materials Project", "solid HTeO₃ from the Materials Project"]}}, "structure": {"cell": {"a": 4.945, "c": 13.079}, "sites": [["Te", "6b", 0, 0, 0], ["O", "18e", 0.3644, 0, 0.25]], "relaxed_in": "r²SCAN", "starting_structure": "a measured one from the Crystallography Open Database"}, "ground_state": {"method": "r²SCAN", "program": "our DFT code", "energy_above_hull_meV_per_atom": 0, "magnetic_order": "none"}, "notes_on_the_results": {"notes": ["Aligned by the mean electrostatic potential, HSE06's valence-band top lies 0.90 eV below r²SCAN's, and its conduction-band bottom 0.14 eV above r²SCAN's, whose gap is 1.90 eV with the supercell's settings. These values leave out spin–orbit coupling, which hardly changes the ground state's gap. Unless it is said below, a deep level stays put while those edges move, so its depth changes by that edge's shift.", "The level (+1/0) is shallow: no deeper state of its electron was found by a search that began in PBEsol, and a hydrogen-like model with a calculated band mass of 0.53 free-electron masses binds it by roughly 0.045 eV.", "At a charge of +1, it has 2 O at 1.23 Å.", "By these energies the crystal can't form from O₂ at 1000 K and 1 bar (−1.10 eV for O), so the growth that needs the least of that gas is taken, whether or not it is the best. From H₂ gas at 1000 K and 1 bar, whatever else that would form, H⁺ costs −2.57 eV with the Fermi level at the valence-band top.", "Steam and hydrogen's other gaseous compounds are counted only as solids at 0 K, so in a crystal that hydrogen reduces easily the true formation energy is higher. With the Fermi level less than 1.84 eV above the valence-band top its energy is below zero, so it would form until it had pushed the Fermi level back.", "Only the nearest neighbours are listed, so longer bonds may be left out. HSE06 often makes so wide a gap too narrow, by a few tenths of an eV or, in the widest, by over 2 eV, so levels may lie further from one edge or both than is given, and one just inside the true gap may be missed. The edges' error also passes into the formation energies of charged states, and of those with a shallow or localised carrier."]}, "run_times": {"this_property": ["Our DFT code, r²SCAN single point (8 atoms, 100 k-points): 5 s on 4 vCPUs (AMD EPYC).", "Our DFT code, HSE06 single point with band energies (8 atoms, 100 k-points, bands at 2 k-points): 22 s on 16 vCPUs (AMD EPYC).", "Our DFT code, r²SCAN single point with band energies (8 atoms, 6×6×6 k-mesh, bands at 4 k-points): 5 s on 4 vCPUs (AMD EPYC).", "Our DFT code, r²SCAN DFPT Γ-point phonons, permittivity and Born charges with their ground state (8 atoms, 196 k-points, 196-point k-mesh for the density and further k-points of its own for the field's response): 22 s on 16 vCPUs (AMD EPYC).", "pydefect, finite-size charge corrections, 9 runs: 1 to 3 s each on 4 vCPUs (AMD EPYC), summing to 18 s.", "Its runs, timed or not, include those on the perfect crystal, and any on an element, but not those behind its hull of competing phases."]}}